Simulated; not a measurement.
{"case": "P in place of Si at the interface of Er₃Si₅(11-21) on Si(001)", "method": "The results below are calculated by density functional theory, and not measured. Each follows the name of its functional. The learned potential PET-MAD relaxed 276 starting structures. From its lowest and displacements of the best, r²SCAN in our DFT code (PAW, 500 eV, Gaussian smearing of 0.1 eV) relaxed 30 to 0.02 eV/Å on a shifted 3×3 k-mesh, and gave the listed sites' values on 6×6. The slab has a dipole correction. Its two ends are held, at the distance that PET-MAD's relaxation or else the clean cell gave, unless r²SCAN's stress across it was over 0.3 GPa and so reset that. HSE06, also in our DFT code, ran on the whole cell at r²SCAN's structures. Its value is its difference from r²SCAN on 2×2, added to r²SCAN's. Band edges are the bulk crystal's in the same functional, placed in the cell by the potential at its atoms. For the lower density, only each region's lowest site, and any undistorted rival of a distorted one, were relaxed again by r²SCAN in a wider cell, with spin where they had it and values on 2×2. The meshes leave a change of under about 0.03 eV between the densities unresolved. Er is trivalent, with its 4f shell in the core, and PET-MAD was given Y in its place. A site has spin only where a moment is given. Nothing has spin–orbit coupling.", "check_against_measurements": "This method failed its check against measurements: r²SCAN missed 14 segregation and partition energies at silicides and germanides by 0.46 eV (root mean square), against 0.28 eV for guessing zero, though nearly all of those rest on one study each and about half weren't at equilibrium. Its shifts at the lowest site missed 22 measured changes in the effective barrier, mostly at unknown densities of dopant, by 0.26 eV, against 0.29 eV for guessing no change, and had the right sign for only 11 of the 15 that were 0.1 eV or more. No measurement tested the segregation energy from the semiconductor's interior, which site is lowest, the barriers themselves, or any value in HSE06 or at the lower density.", "numerical_checks": "In 24 cases at contacts, r²SCAN single points in VASP came within 0.08 eV of our DFT code's for one segregation energy each and any shift, and a finer k-mesh moved those by up to 0.04 eV. A longer search found no lower site for that energy but for a form of Se in Si that only a dense sheet can take. A slab thinner by a fifth moved four dopants' energies at one contact by up to 0.07 eV from the semiconductor's interior and 0.13 eV from the metal's.", "limits": "This is one ordered interface at 0 K, with one dopant atom in each cell. It has no steps, dislocations, vacancies, clusters or second phases, which can dominate a real sample, and nothing tests whether so much of the dopant would dissolve.", "interface": "Calculated figures here are r²SCAN's, unless another method is named. Er₃Si₅ (AlB₂ type with ordered vacancies, space group P-62m, with a = 6.52 and c = 4.12 Å before straining) is laid with its (11-21) face on Si(001), and its [−1 1 0 0] direction along the semiconductor's [0 1 0]. The semiconductor has r²SCAN's own lattice, and the contact is strained to fit it, by −3.7% along that direction and +3.6% across it. This orientation was picked because it fits a small cell, and needn't be the one in which a real film grows. The Si ends in a plane of 4 Si, with 1 bond between those atoms. The next plane has 2 Si, and the one over it 1 Si. At the interface, 1 Si lies off the contact's own sites, and is counted with it. The bonds from the semiconductor to the contact, up to 1.2 times the sum of the covalent radii, are 5 Si–Si of 2.31 to 2.43 Å and 4 Si–Er of 3.00 to 3.33 Å. The contact lacks 1 Si, whose site 2.0 Å over the boundary is empty. The slab has 29 Å of the semiconductor under 15 Å of the contact. The contact's far face is held on the strained crystal's sites, and is bare. Hydrogen closes every bond of the semiconductor's far face. The learned potential PET-MAD searched over where each crystal ends and how the two lie, with single atoms of Er and Si added or removed, and r²SCAN relaxed 10 of its lowest structures. The lowest of those was taken. Short anneals with that potential then found no lower arrangement of the same atoms, and in r²SCAN another is only 0.18 eV higher. Er has its 4f shell in the core, and in that search the learned potential treated it as yttrium. The search may have missed a lower structure, and kept only abrupt ones, so any mixing or further reaction of the two crystals is left out. The structure wasn't compared with a measured one.", "definitions": "The segregation energy is that of the cell with P on the lowest site found at the interface, less that with it on the lowest found in one side's interior, both in place of Si. It is negative where the dopant prefers the interface, which reaches from about 3.6 Å under the boundary to 3.4 Å over it. The boundary is the height at which Si, below, meets Er₃Si₅. The energies in sites count from that lowest site at the interface. Every cell is neutral and has one dopant, so in an interior too the dopants form a sheet. Its carriers can pass to the other side, 1 to 2 nm away, so that reference isn't a bulk crystal's at a set Fermi level. The shift is the doped cell's barrier for electrons less the clean cell's, from the electrostatic potential at the deep atoms of each side, so that it includes any band bending in the first 1 to 2 nm. The barrier for holes changes by as much the other way. A barrier lies between the Fermi level and a band edge of bulk Si, and is negative where the Fermi level is in that band. P was also tried in place of Er or as an interstitial, with DFT only where the potential put that near the lowest. Sites that replace different atoms are compared at the chemical potentials that the crystals Si and Er₃Si₅ set.", "warnings": ["HSE06 had a coarse k-mesh here, on which other contacts' shifts were up to about 0.1 eV off.", "Some of these results are doubtful; see the notes after them."], "dopant_density_in_1e14_per_cm2": 1.69, "segregation_energy_eV": {"from the interior of Si": {"r2SCAN": -1.34, "HSE06": -1.39}, "from the interior of Er₃Si₅": {"r2SCAN": -0.54, "HSE06": -0.57}}, "electron_barrier_shift_eV": {"r2SCAN": -0.02, "HSE06": -0.04}, "lowest_site_at_the_interface": {"relaxed_in": "r2SCAN", "place": "the first atomic layer of Er₃Si₅", "sort": "in place of Si", "height_over_the_boundary_A": 0.5, "neighbours": "2 Si at 2.28 to 2.30 Å and 2 Er at 2.68 to 2.83 Å", "replaces_atom": 102}, "partition_energy_eV": {"inside Er₃Si₅ less inside Si": {"r2SCAN": -0.81, "HSE06": -0.83}}, "barriers_eV": {"r2SCAN": {"clean": {"for electrons": 0.58, "for holes": 0.2}, "doped": {"for electrons": 0.56, "for holes": 0.22}}, "HSE06": {"clean": {"for electrons": 0.77, "for holes": 0.38}, "doped": {"for electrons": 0.73, "for holes": 0.42}}}, "at_a_lower_density_in_r2SCAN": {"dopant_density_in_1e14_per_cm2": 0.42, "segregation_energy_eV": {"from the interior of Si": -1.09, "from the interior of Er₃Si₅": -0.51}, "electron_barrier_shift_eV": -0.01, "neighbours_at_the_interface": "2 Si at 2.26 to 2.29 Å and 2 Er at 2.68 to 2.85 Å"}, "sites": [{"relaxed_in": "r2SCAN", "place": "the interior of Si", "sort": "in place of Si", "height_over_the_boundary_A": -14.2, "neighbours": "4 Si at 2.36 Å", "replaces_atom": 66, "counts_as_the_interface": false, "energy_eV": {"r2SCAN": 1.34, "HSE06": 1.39}, "raises_the_upper_ends_levels_against_the_lowers_by_eV": {"r2SCAN": 0.66}}, {"relaxed_in": "r2SCAN", "place": "the seventh atomic layer of Si", "sort": "in place of Si", "height_over_the_boundary_A": -8.8, "neighbours": "4 Si at 2.35 Å", "replaces_atom": 70, "counts_as_the_interface": false, "energy_eV": {"r2SCAN": 1.23}, "raises_the_upper_ends_levels_against_the_lowers_by_eV": {"r2SCAN": 0.62}}, {"relaxed_in": "r2SCAN", "place": "the third atomic layer of Si", "sort": "in place of Si", "height_over_the_boundary_A": -3.4, "neighbours": "4 Si at 2.32 to 2.34 Å", "replaces_atom": 91, "counts_as_the_interface": true, "energy_eV": {"r2SCAN": 0.85, "HSE06": 0.8}, "electron_barrier_shift_eV": {"r2SCAN": -0.61, "HSE06": -0.81}}, {"relaxed_in": "r2SCAN", "place": "the first atomic layer of Si", "sort": "in place of Si", "height_over_the_boundary_A": -0.7, "neighbours": "3 Si at 2.33 to 2.38 Å and 2 Er at 3.09 to 3.64 Å", "replaces_atom": 97, "counts_as_the_interface": true, "energy_eV": {"r2SCAN": 0.49}, "electron_barrier_shift_eV": {"r2SCAN": -0.4}}, {"relaxed_in": "r2SCAN", "place": "the interface", "sort": "as an interstitial", "height_over_the_boundary_A": 0.4, "neighbours": "3 Si at 2.28 to 2.33 Å and 2 Er at 2.75 to 2.92 Å", "largest_move_of_another_atom_A": 1.7, "counts_as_the_interface": true, "energy_eV": {"r2SCAN": 0.09}, "electron_barrier_shift_eV": {"r2SCAN": -0.05}}, {"relaxed_in": "r2SCAN", "place": "the first atomic layer of Er₃Si₅", "sort": "in place of Si", "height_over_the_boundary_A": 0.5, "neighbours": "2 Si at 2.28 to 2.30 Å and 2 Er at 2.68 to 2.83 Å", "replaces_atom": 102, "counts_as_the_interface": true, "energy_eV": {"r2SCAN": 0.0, "HSE06": 0.0}, "electron_barrier_shift_eV": {"r2SCAN": -0.02, "HSE06": -0.04}}, {"relaxed_in": "r2SCAN", "place": "the first atomic layer of Er₃Si₅", "sort": "in place of Si", "height_over_the_boundary_A": 0.5, "neighbours": "3 Si at 2.28 to 2.40 Å and 2 Er at 2.70 to 3.25 Å", "replaces_atom": 98, "counts_as_the_interface": true, "energy_eV": {"r2SCAN": 0.35}, "electron_barrier_shift_eV": {"r2SCAN": -0.2}}, {"relaxed_in": "r2SCAN", "place": "the third atomic layer of Er₃Si₅", "sort": "in place of Si", "height_over_the_boundary_A": 2.0, "neighbours": "2 Si at 2.25 to 2.39 Å and 4 Er at 2.86 to 3.10 Å", "replaces_atom": 103, "counts_as_the_interface": true, "energy_eV": {"r2SCAN": 0.12, "HSE06": 0.09}, "electron_barrier_shift_eV": {"r2SCAN": -0.06, "HSE06": -0.08}}, {"relaxed_in": "r2SCAN", "place": "the third atomic layer of Er₃Si₅", "sort": "in place of Si", "height_over_the_boundary_A": 2.2, "neighbours": "2 Si at 2.37 to 2.42 Å and 5 Er at 2.84 to 3.40 Å", "replaces_atom": 105, "counts_as_the_interface": true, "energy_eV": {"r2SCAN": 0.32}, "electron_barrier_shift_eV": {"r2SCAN": -0.05}}, {"relaxed_in": "r2SCAN", "place": "the interior of Er₃Si₅", "sort": "in place of Si", "height_over_the_boundary_A": 7.8, "neighbours": "2 Si at 2.42 to 2.51 Å and 6 Er at 2.86 to 3.03 Å", "replaces_atom": 120, "largest_move_of_another_atom_A": 1.0, "counts_as_the_interface": false, "energy_eV": {"r2SCAN": 0.54, "HSE06": 0.57}}, {"relaxed_in": "r2SCAN", "place": "the interior of Er₃Si₅", "sort": "in place of Si", "height_over_the_boundary_A": 9.6, "neighbours": "2 Si at 2.29 to 2.46 Å and 6 Er at 2.90 to 3.08 Å", "replaces_atom": 125, "counts_as_the_interface": false, "energy_eV": {"r2SCAN": 0.6}}], "change_in_an_electrons_potential_energy": {"about": "In r²SCAN, with the dopant on that lowest site: the median over the other atoms in slices of 4 Å, against the deep atoms of Si.", "height_over_the_boundary_A": [-29, -26, -22, -18, -14, -10, -6, -2, 2, 6, 10, 14], "eV": [0.0, 0.0, 0.0, 0.0, 0.0, 0.0, 0.0, 0.0, -0.03, 0.0, 0.02, 0.03]}, "structures": {"about": "Cartesian positions in Å, both relaxed in r²SCAN. The doped one has the lowest site at the interface, and began from PET-MAD's relaxed structure. Atoms count from 1.", "cell": [[7.6993, 0.0, 0.0], [0.0, 7.6993, 0.0], [0.0, 0.0, 58.9271]], "boundary_z": 36.98, "held_atoms": [1, 2, 9, 10, 17, 18, 25, 26, 33, 34, 35, 36, 37, 38, 39, 40, 138, 139, 140, 141, 142, 143, 144, 145], "clean": ["Si 1.615 5.769 7.873", "Si 1.963 7.694 9.159", "Si 3.884 3.845 10.519", "Si 3.847 5.770 11.878", "Si 5.772 1.921 13.239", "Si 5.775 3.846 14.600", "Si 0.000 7.695 15.962", "Si 7.700 1.922 17.323", "Si 1.615 1.920 7.874", "Si 1.963 3.845 9.159", "Si 3.884 7.695 10.518", "Si 3.847 1.920 11.879", "Si 5.772 5.770 13.239", "Si 5.775 7.695 14.600", "Si 0.000 3.846 15.962", "Si 7.700 5.770 17.324", "Si 5.465 5.769 7.873", "Si 5.813 7.694 9.159", "Si 0.034 3.845 10.518", "Si 7.697 5.770 11.878", "Si 1.922 1.921 13.239", "Si 1.925 3.846 14.600", "Si 3.850 7.695 15.961", "Si 3.850 1.921 17.321", "Si 5.465 1.920 7.873", "Si 5.813 3.845 9.159", "Si 0.034 7.695 10.518", "Si 7.697 1.920 11.878", "Si 1.922 5.770 13.239", "Si 1.925 7.695 14.600", "Si 3.850 3.846 15.961", "Si 3.849 5.771 17.322", "H 0.142 5.769 7.671", "H 2.182 5.769 6.500", "H 2.180 1.920 6.500", "H 0.142 1.920 7.673", "H 3.991 5.769 7.671", "H 6.031 5.769 6.500", "H 3.992 1.920 7.669", "H 6.032 1.920 6.500", "Si 1.926 5.771 18.685", "Si 1.926 7.697 20.045", "Si 3.851 3.846 21.412", "Si 3.851 5.774 22.771", "Si 5.779 1.920 24.134", "Si 5.778 3.849 25.491", "Si 0.004 7.696 26.875", "Si 0.005 1.936 28.227", "Si 1.942 5.762 29.595", "Si 1.930 0.005 30.935", "Si 3.871 3.848 32.411", "Si 1.926 1.922 18.684", "Si 1.927 3.846 20.047", "Si 3.851 7.697 21.408", "Si 3.851 1.920 22.774", "Si 5.780 5.773 24.130", "Si 5.784 7.694 25.497", "Si 0.003 3.852 26.855", "Si 0.005 5.763 28.237", "Si 1.948 1.926 29.573", "Si 1.977 3.831 30.963", "Si 3.859 0.021 32.294", "Si 5.774 5.771 18.684", "Si 5.774 7.697 20.044", "Si 7.699 3.846 21.405", "Si 7.699 5.772 22.763", "Si 1.921 1.921 24.130", "Si 1.921 3.850 25.484", "Si 3.849 7.692 26.841", "Si 3.848 1.921 28.188", "Si 5.757 5.768 29.574", "Si 5.757 0.011 30.903", "Si 0.003 3.819 32.230", "Si 5.774 1.922 18.683", "Si 5.773 3.846 20.046", "Si 7.699 7.697 21.404", "Si 7.699 1.921 22.766", "Si 1.921 5.775 24.126", "Si 1.918 7.696 25.493", "Si 3.846 3.850 26.839", "Si 3.845 5.770 28.204", "Si 5.756 1.938 29.559", "Si 5.740 3.846 30.945", "Si 7.675 0.009 32.251", "Si 3.876 5.853 33.714", "Si 5.837 1.866 35.117", "Si 5.760 3.864 36.368", "Si 3.871 1.869 33.757", "Si 5.871 5.785 35.003", "Si 6.613 7.634 36.326", "Si 0.004 5.749 33.540", "Si 1.863 1.847 35.014", "Si 1.833 3.895 36.179", "Si 5.948 6.898 38.513", "Si 7.677 1.924 33.620", "Si 1.863 5.878 34.959", "Si 1.401 7.690 36.438", "Si 3.659 4.083 37.575", "Er 5.676 3.975 39.400", "Er 3.044 6.722 39.163", "Er 0.394 1.217 38.985", "Si 0.079 3.909 37.706", "Si 3.244 2.158 38.978", "Si 5.222 1.135 39.633", "Si 0.239 5.863 39.315", "Er 3.417 1.698 41.843", "Er 0.677 4.452 41.851", "Er 5.841 6.790 41.637", "Si 6.653 1.963 41.486", "Si 0.972 7.603 41.480", "Si 3.501 4.554 41.106", "Si 2.927 6.532 42.212", "Si 5.469 3.890 42.260", "Er 1.055 7.014 44.403", "Er 6.006 2.046 44.413", "Er 3.428 4.463 44.232", "Si 4.252 7.311 44.085", "Si 6.288 5.265 44.103", "Si 1.043 2.055 43.442", "Si 0.550 4.080 44.739", "Si 3.055 1.566 44.741", "Er 6.353 4.620 46.962", "Er 3.604 7.373 46.951", "Er 1.033 2.058 46.776", "Si 1.843 4.913 46.637", "Si 3.888 2.868 46.625", "Si 6.413 7.422 46.098", "Si 5.851 1.713 47.321", "Si 0.705 6.878 47.324", "Er 3.966 2.242 49.485", "Er 1.215 4.995 49.491", "Er 6.364 7.386 49.315", "Si 7.196 2.516 49.227", "Si 1.490 0.526 49.229", "Si 4.027 5.053 48.665", "Si 3.459 7.031 49.893", "Si 6.005 4.482 49.894", "Er 1.565 7.548 52.061", "Er 6.525 2.588 52.061", "Er 3.952 4.975 51.882", "Si 4.786 0.121 51.748", "Si 6.797 5.809 51.748", "Si 1.627 2.650 51.205", "Si 1.063 4.636 52.427", "Si 3.613 2.085 52.427"], "doped": ["Si 1.615 5.769 7.794", "Si 1.963 7.694 9.079", "Si 3.883 3.837 10.439", "Si 3.844 5.759 11.800", "Si 5.768 1.903 13.161", "Si 5.768 3.826 14.523", "Si -0.007 7.669 15.886", "Si 7.690 1.893 17.247", "Si 1.615 1.920 7.794", "Si 1.963 3.845 9.079", "Si 3.883 7.686 10.439", "Si 3.844 1.910 11.800", "Si 5.768 5.753 13.161", "Si 5.768 7.675 14.523", "Si -0.007 3.819 15.885", "Si 7.690 5.742 17.248", "Si 5.465 5.769 7.794", "Si 5.813 7.694 9.079", "Si 0.033 3.837 10.439", "Si 7.693 5.759 11.800", "Si 1.918 1.903 13.161", "Si 1.918 3.826 14.523", "Si 3.843 7.669 15.884", "Si 3.840 1.893 17.246", "Si 5.465 1.920 7.794", "Si 5.813 3.845 9.079", "Si 0.033 7.686 10.439", "Si 7.693 1.910 11.800", "Si 1.918 5.753 13.161", "Si 1.918 7.676 14.523", "Si 3.842 3.819 15.884", "Si 3.840 5.742 17.246", "H 0.142 5.769 7.591", "H 2.182 5.769 6.421", "H 2.180 1.920 6.421", "H 0.142 1.920 7.593", "H 3.991 5.769 7.592", "H 6.031 5.769 6.421", "H 3.992 1.920 7.590", "H 6.032 1.920 6.421", "Si 1.916 5.735 18.609", "Si 1.914 7.658 19.970", "Si 3.838 3.802 21.338", "Si 3.836 5.727 22.699", "Si 5.763 1.866 24.060", "Si 5.760 3.792 25.417", "Si -0.015 7.634 26.804", "Si -0.016 1.869 28.160", "Si 1.918 5.687 29.517", "Si 1.903 -0.075 30.856", "Si 3.848 3.763 32.342", "Si 1.916 1.886 18.609", "Si 1.915 3.808 19.972", "Si 3.837 7.652 21.334", "Si 3.835 1.873 22.699", "Si 5.764 5.720 24.057", "Si 5.766 7.639 25.425", "Si -0.017 3.785 26.783", "Si -0.018 5.695 28.161", "Si 1.928 1.855 29.505", "Si 1.953 3.761 30.894", "Si 3.823 -0.083 32.221", "Si 5.764 5.735 18.609", "Si 5.761 7.659 19.970", "Si 7.686 3.802 21.331", "Si 7.684 5.725 22.690", "Si 1.905 1.868 24.057", "Si 1.903 3.793 25.413", "Si 3.830 7.632 26.770", "Si 3.828 1.859 28.119", "Si 5.737 5.698 29.503", "Si 5.733 -0.065 30.840", "Si -0.021 3.752 32.164", "Si 5.763 1.886 18.608", "Si 5.761 3.808 19.971", "Si 7.686 7.652 21.330", "Si 7.684 1.875 22.692", "Si 1.905 5.721 24.055", "Si 1.900 7.641 25.421", "Si 3.828 3.788 26.768", "Si 3.825 5.707 28.132", "Si 5.733 1.865 29.495", "Si 5.718 3.777 30.876", "Si 7.657 -0.061 32.182", "Si 3.845 5.756 33.665", "Si 5.791 1.738 35.009", "Si 5.719 3.734 36.225", "Si 3.830 1.768 33.664", "Si 5.852 5.714 34.946", "Si 6.622 7.557 36.282", "Si -0.018 5.683 33.476", "Si 1.845 1.779 34.953", "Si 1.792 3.814 36.146", "Si 6.014 6.957 38.533", "Si 7.659 1.856 33.552", "Si 1.828 5.798 34.915", "Si 1.396 7.623 36.386", "Si 3.652 4.080 37.562", "Er 5.774 4.065 39.357", "Er 3.092 6.754 39.130", "Er 0.415 1.290 38.919", "P -0.054 3.680 37.473", "Si 3.277 2.173 38.965", "Si 5.255 1.193 39.630", "Si 0.297 6.111 39.600", "Er 3.393 1.736 41.839", "Er 0.689 4.490 41.880", "Er 5.811 6.844 41.671", "Si 6.722 2.001 41.463", "Si 0.927 7.642 41.455", "Si 3.522 4.594 41.072", "Si 2.900 6.559 42.185", "Si 5.483 3.919 42.231", "Er 1.054 7.064 44.389", "Er 6.012 2.075 44.408", "Er 3.435 4.494 44.221", "Si 4.222 7.355 44.053", "Si 6.279 5.304 44.101", "Si 1.094 2.157 43.544", "Si 0.541 4.142 44.769", "Si 3.081 1.605 44.761", "Er 6.343 4.638 46.964", "Er 3.608 7.385 46.947", "Er 1.042 2.084 46.782", "Si 1.868 4.931 46.643", "Si 3.898 2.900 46.635", "Si 6.413 7.438 46.088", "Si 5.854 1.729 47.320", "Si 0.700 6.889 47.317", "Er 3.964 2.248 49.484", "Er 1.214 5.002 49.490", "Er 6.363 7.393 49.312", "Si 7.202 2.524 49.227", "Si 1.490 0.532 49.225", "Si 4.028 5.064 48.676", "Si 3.454 7.036 49.895", "Si 6.003 4.486 49.897", "Er 1.565 7.548 52.061", "Er 6.525 2.588 52.061", "Er 3.952 4.975 51.882", "Si 4.786 0.121 51.748", "Si 6.797 5.809 51.748", "Si 1.627 2.650 51.205", "Si 1.063 4.636 52.427", "Si 3.613 2.085 52.427"]}, "notes_on_the_results": {"warnings": ["On some of the other sites r²SCAN's Fermi level reaches a band edge, which limits their shifts.", "In r²SCAN a site about halfway to the interior of Si differs from the like site there by −0.11 eV, so that reference depends on its depth or its neighbours.", "In r²SCAN the segregation energy from Si changes by +0.25 eV at the lower density, so the main value isn't a lone dopant's."]}, "run_times": ["r²SCAN relaxation in our DFT code, 34 runs (145 to 146 atoms): 146 to 477 s each on 16 vCPUs (AMD EPYC).", "search of the dopant's sites with the learned potential PET-MAD (145 atoms): 625 s on 16 vCPUs (AMD EPYC).", "r²SCAN single point in our DFT code, 22 runs (2 to 146 atoms): 3 to 454 s each on 16 vCPUs (AMD EPYC).", "HSE06 single point in our DFT code, 6 runs (145 atoms): 1,314 to 5,384 s each on 60 vCPUs (AMD EPYC, Intel Xeon).", "r²SCAN relaxation in our DFT code, 5 runs (580 atoms): 565 to 1,197 s each on 60 vCPUs (AMD EPYC, Intel Xeon).", "r²SCAN single point in our DFT code, 3 runs (580 atoms): 306 to 773 s each on 32 vCPUs (AMD EPYC).", "run in our DFT code that needed a larger machine, 2 runs (580 atoms): 832 to 986 s each on 32 vCPUs (AMD EPYC).", "r²SCAN single point in our DFT code, 2 runs (580 atoms): 526 to 681 s each on 60 vCPUs (AMD EPYC, Intel Xeon).", "r²SCAN band edges of a bulk crystal in our DFT code, 2 runs (2 atoms): 5 s each on 16 vCPUs (AMD EPYC).", "HSE06 band edges of a bulk crystal in our DFT code (2 atoms): 7 s on 16 vCPUs (AMD EPYC)."]}